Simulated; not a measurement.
{"formula": "Mn2ZrTe4", "space_group": "C2/m", "property": "electric field gradients and quadrupole couplings", "method": {"name": "r²SCAN+rVV10", "program": "dft", "known_error": "In our tests on 74 crystals, none a known magnet or with a U, 83 quadrupole couplings lay typically 10% from the measured ones, but small ones can be far off, and in four salts with nearly degenerate d orbitals Fe's Mössbauer splittings were mostly 1.6 to 3 times too large."}, "notes": ["The gradients are for atoms at rest. Vzz is the tensor's principal value of largest size. A coupling is the size of eQVzz/h, for the isotope's tabulated quadrupole moment Q (Stone, IAEA, INDC(NDS)-0833, 2021). A site's number counts its element's sites in the structure's order.", "Spin–orbit coupling is left out, which can move the gradients at and beside Te. In our tests it moved some heavy elements' by next to nothing, and Bi's in Bi₂Se₃ by over half.", "The gradients are those of the magnetic state, whose order, uneven filling of the orbitals or slight distortion can give a site a gradient or an asymmetry that the structure's symmetry forbids. Where it makes a site's atoms differ, the largest is given. An NQR line leaves out the hyperfine field of that order, which would split it.", "The remaining notes are on the crystal's structure and ground state.", "r²SCAN+rVV10 can give a metal moments that are too large, or that the real one lacks, and can choose the wrong order."], "caution": "Some of these results are doubtful; see the notes after them.", "structure": {"cell": {"a": 14.676, "b": 4.04, "c": 7.184, "beta": 117.53}, "sites": [["Mn", "4i", 0.2588, 0, 0.3019], ["Zr", "2a", 0, 0, 0], ["Te", "4i", 0.1142, 0, 0.4503], ["Te", "4i", 0.3641, 0, 0.0306]], "relaxed_in": "r²SCAN+rVV10", "starting_structure": "a calculated one from the Alexandria database"}, "values": {"sites": {"Mn": {"Vzz_1e21_V_per_m2": -1.6, "asymmetry": 0.54, "Vzz_axis": "at 56° to its shortest bond (to Te)", "isotope": "55Mn", "quadrupole_coupling_size_MHz": 12.8, "highest_NQR_line_MHz": 3.65}, "Zr": {"Vzz_1e21_V_per_m2": 3.29, "asymmetry": 0.4, "isotope": "91Zr", "quadrupole_coupling_size_MHz": 14.0, "highest_NQR_line_MHz": 4.08}, "Te1": {"Vzz_1e21_V_per_m2": 4.96, "asymmetry": 0.9}, "Te2": {"Vzz_1e21_V_per_m2": -5.49, "asymmetry": 0.87}}}, "ground_state": {"method": "r²SCAN+rVV10", "program": "dft", "energy_above_hull_meV_per_atom": 48, "magnetic_order": "antiferromagnetic"}, "notes_on_the_results": {"notes": ["By Löwdin's projections, Mn's d orbitals hold 5.43 electrons, and dxy + dx²−y² − (dxz + dyz)/2 − dz² is −0.03, with z along the axis of Vzz. These counts move charge from anions to cations, so they compare only between sites with like neighbours, and to about 0.03 electron. A positive imbalance makes Vzz more positive, but uneven p orbitals, which aren't counted, often outweigh it.", "At Zr, Te1 and Te2, a coarser mesh of k-points may change the gradient by up to a quarter, or by 0.04 × 10²¹ V/m² where it is small.", "Where the asymmetry is near 1, Vzz's sign and axis say little.", "The remaining notes are on the crystal's structure and ground state.", "The ground state's bands, in r²SCAN+rVV10, touch or overlap only slightly, and that functional can close a real gap."]}, "run_times": {"this_property": ["r²SCAN+rVV10 single point with electric field gradients, 2 runs (7 atoms, spin-polarised): 78 s (1,125 k-points) and 2.3 min (2,304 k-points) on 16 vCPUs (AMD EPYC).", "r²SCAN+rVV10 single point (7 atoms, 480 k-points, spin-polarised): 78 s on 16 vCPUs (AMD EPYC).", "Together these used 79 vCPU-minutes."]}}